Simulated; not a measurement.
{"formula": "Mg3MoPd12", "space_group": "P4/mmm", "property": "plasma frequency and Fermi velocity", "method": {"name": "r²SCAN", "program": "The DFT code and BoltzTraP2 26.3.1", "known_error": "In our tests on 28 metals, its plasma frequencies missed the measured ones by 13% in the median and were mostly too high, most of all in the magnets Fe and FeSn, at 1.7 and 2.6 times the measured."}, "notes": ["BoltzTraP2 interpolated the bands from 588 irreducible k-points. The sums over the Fermi surface are at 300 K, without spin–orbit coupling. The plasma frequency is Drude's, unscreened. All electrons are taken to have one mean free path λ, which isn't calculated. Correlations that make electrons heavier are left out."], "values": {"plasma_frequency_eV": 3.31, "rms_fermi_velocity_1e5_m_per_s": 3.03, "resistivity_times_mean_free_path_1e-16_ohm_m2": 16.6, "lowest_plasma_frequency_eV": 2.33, "highest_plasma_frequency_eV": 3.71, "resistivity_times_mean_free_path_along_best_axis_1e-16_ohm_m2": 13.9, "resistivity_times_mean_free_path_along_worst_axis_1e-16_ohm_m2": 27.3}, "structure": {"cell": {"a": 3.906, "c": 15.831}, "sites": [["Mg", "1a", 0, 0, 0], ["Mg", "2g", 0, 0, 0.2489], ["Mo", "1b", 0, 0, 0.5], ["Pd", "1c", 0.5, 0.5, 0], ["Pd", "1d", 0.5, 0.5, 0.5], ["Pd", "2h", 0.5, 0.5, 0.2533], ["Pd", "4i", 0, 0.5, 0.1258], ["Pd", "4i", 0, 0.5, 0.3807]], "relaxed_in": "r²SCAN", "starting_structure": "a calculated one from the Alexandria database"}, "ground_state": {"method": "r²SCAN", "program": "dft", "energy_above_hull_meV_per_atom": 13, "magnetic_order": "none"}, "notes_on_the_results": {"notes": ["The plasma frequency is 3.71 eV in the ab plane and 2.33 along c, with a root mean square of 3.31. On their own k-mesh, these sums have 0.69 states per eV and atom at the Fermi level.", "The resistivity times λ is 13.9 × 10⁻¹⁶ Ω m² in the ab plane and 27.3 along c, with a harmonic mean of 16.6."]}, "run_times": {"this_property": ["r²SCAN single point with band energies, 7 runs (16 atoms, 196 k-points): from 8 s (bands at 44 k-points) to 55 s (bands at 320 k-points) on 16 vCPUs, summing to 3.0 min.", "BoltzTraP2, band interpolation and Boltzmann transport, 4 runs (16 atoms, 13 bands): from 5 s (44 irreducible k-points) to 9 s (588 irreducible k-points) on 4 vCPUs (AMD EPYC), summing to 25 s.", "Together these used 49 vCPU-minutes."]}}